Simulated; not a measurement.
{"subject": "A step of wet etching: the Si–Ge bond of SiH(GeH₃)(OH)–GeH₃, attacked in water by F⁻, with 3 further water molecules", "context": "The cluster is a free molecule that stands for one site of SiGe, with no lattice to hold it. The etchant is met in ammonium fluoride and buffered HF. Clusters and etchants are crossed systematically, so this needn't be a workable etch, and one step's rate isn't a film's etch rate.", "cluster_smiles": "O[SiH:1]([GeH3])[GeH3:2]", "etchant_smiles": "[F-:3]", "numbered_atoms": "1 is the centre, 2 leaves it, and 3 or an atom like it attacks. Protons on N, O, S and halogens are free to move, so the names are of the starting forms.", "total_charge": -1, "method": {"search": "A learned potential (OrbMol-v2), with a correction for the solvent that we fitted to DFT, searched at random for the complexes, intermediates and saddles, with protons passing directly or by way of the other molecules. It kept only paths on which the named etchant breaks the named bond, though a water may bind the centre too, and which leave the cluster's other bonds whole. So an attack by another of the molecules, on another bond or on a capping group may be faster. Most of that search ran on a quicker network that we taught to copy the potential, which then refined the lowest. All structures are closed shells, so no path by way of radicals, or of the solid's own electrons and holes, was searched.", "structures_and_vibrations": "B3LYP-D4 in PySCF, in a C-PCM continuum of water with SMD's radii (but at least 2 Å for metals), then converged the lowest candidates, followed each saddle downhill to both its ends by relaxations in short steps, and gave the vibrations, by differences of its forces. Its basis is def2-SVP on H to F, and def2-TZVP on heavier atoms without the main groups' f functions, with diffuse functions on N, chalcogens and halogens. Every structure, vibration and energy here is from DFT or beyond. ", "energies": "Final energies are single points by PySCF, in the def2-TZVPD basis with density fitting, in SMD's continuum of water at 25 °C, with SMD18's radii for Br and I and at least 2 Å for each metal. Elements past Kr have def2's scalar-relativistic core potentials, and there is no other relativity, no spin–orbit coupling and no counterpoise correction. The second continuum is C-PCM, with 1.2 times the van der Waals radii (1.32 Å for H, and at least 2.4 Å for metals) and no surface tensions. The values in a vacuum are on the same structures. There most ions with two or more negative charges don't bind their last electrons, which only the basis holds in. CCSD(T) is a composite estimate of its basis limit in a vacuum, with ωB97M-V's solvation energy added: Hartree–Fock in quadruple zeta, MP2's correlation extrapolated from triple and quadruple zeta (both by PySCF), and Psi4's DLPNO-CCSD(T) less its local MP2 in triple zeta, with its normal cut-offs, but for a tight one on pairs and looser ones on triples. The bases are jun-cc-pV(n+d)Z for H, B to F and Al to Cl, cc-pwCVnZ for the d block, and aug-cc-pwCVnZ less its highest diffuse shell for the heavier p block, with core potentials from Cu on. The d block's outer cores and the heavier p block's d shells are correlated, and other cores are frozen. On 14 small reactions of ours, the local approximation was 0.014 eV (0.6% of their mean size) from canonical CCSD(T) on average, and at most 0.04 eV (3%), and bound every complex a little too weakly.", "charges_and_bond_orders": "Charges, Wiberg's bond orders (both in intrinsic atomic orbitals) and frontier levels are ωB97M-V's in SMD. Atoms are numbered by their lines in that point's own structure, and angles are in degrees.", "free_energies": "A free energy adds to each method's energy the zero-point and thermal terms of a rigid rotor and harmonic oscillator, with Grimme's free-rotor entropy for soft modes, at 1 mol/L. Each state is the lowest arrangement that was found for it, with no symmetry number or entropy of conformers, so values are for one bond. Changes of conformer and of hydrogen bonds, the moves of protons away from an intermediate's centre or within the reactants' and products' complexes, and a metal's uptake of water are all taken to be fast.", "barriers_and_rates": "The barrier is the largest rise in free energy along the path, from the separate reactants, their complex, or any intermediate that is reached before that rise's top. B3LYP-D4, with estimated thermal terms, judges which minima off the path are so reached. But where such a minimum seemed deep enough to raise the barrier, and its way in lay within about 30 kJ/mol of that top, ωB97M-V at 25 °C settles it for all methods. Every method's barrier is along the path that is lowest by ωB97M-V, which needn't be its own lowest. Rates are Eyring's, with no tunnelling or recrossing. The continuum is that of pure water at 25 °C at every temperature, which is a rough stand-in for a hot or concentrated bath, and its own entropy is counted in the energy. Bringing molecules together costs a gas's entropy here, so a barrier from the separate reactants probably grows too fast with temperature, by roughly 15 kJ/mol in 100 K, and these rates give no reliable activation energy."}, "known_errors": "These calculations missed their check against measurements, in every method. On 31 measured rates of molecules in water, ωB97M-V's barriers are 13 kJ/mol (17%) off on average, which is over a hundredfold in rate. It orders 49 of 53 clearly different pairs of molecules' rates rightly, but its differences are about as far off as the measured ones are large. Against 19 etch rates of Si, Ge and their compounds, each taken as one site's barrier, it's 27 kJ/mol (30%) off, and orders only 16 of 21 clear pairs rightly, so it doesn't predict selectivities. Its 22 activation energies are 30 kJ/mol (51%) too low on average. No molecule tested an oxidation, fluoride's attack on Si, or any bond of Si or Ge but Si–O, and nothing tested HfO₂, ZrO₂, a low-k film or any III–V compound but AlN. For bonds of Ge, ωB97M-V rightly makes SiGe slower than Si in TMAH, but with a barrier 40 kJ/mol (46%) too high. That of Ge in H₂O₂ is 57 (83%) too high, which wrongly makes it slower than Si there, though it really etches far faster. In our own tests, three new searches in place of the one, with an earlier and less thorough way of following them up, moved 102 barriers by 4 kJ/mol (6%) on average, 13 of them by over 10, and by at most 26. Converging and vibrating the structures again in a triple-zeta basis on every atom moved 21 smaller cases' barriers by 1.2 kJ/mol (1.4%) on average, and by at most 4. The forces leave out the grid's response. Adding it, on a finer grid, moved 34 structures' free energies by 0.3 kJ/mol on average (0.4% of a typical barrier), and by at most 3.", "separate_reactants": {"about": "The zero of every level is the cluster alone at 1 mol/L, and the etchant together with its waters at 1 mol/L, each in the continuum.", "cluster": {"centre": "Si2", "centre's_charge": 0.78, "centre's_neighbours": [{"atoms": "Si2–Ge4", "group": "GeH₃, which leaves", "length_ang": 2.397, "bond_order": 0.95, "charge": 0.18}, {"atoms": "Si2–O1", "group": "OH", "length_ang": 1.675, "bond_order": 0.74, "charge": -0.91, "hydrogen_bonds_accepted": 0, "angle_from_the_leaving_atom": 111}, {"atoms": "Si2–Ge3", "group": "GeH₃", "length_ang": 2.397, "bond_order": 0.95, "charge": 0.18, "angle_from_the_leaving_atom": 110}, {"atoms": "Si2–H6", "group": "H", "length_ang": 1.485, "bond_order": 0.93, "charge": -0.14, "angle_from_the_leaving_atom": 110}], "highest_filled_eV": -9.087, "lowest_empty_eV": 0.9}, "etchant_with_its_waters": {"molecules": "F⁻ + 3 H₂O", "highest_filled_eV": -11.043, "imaginary_modes_counted_as_real_per_cm": ["44i"]}}, "mechanism": "associative: the centre takes a new group, and the bond breaks afterwards", "lowest_path_found": [{"point": "the reactants' complex", "molecules": "Ge₂SiH₈O + F⁻ + 3 H₂O", "free_energy_at_25_C_kJ_per_mol": {"ωB97M-V": 20.9, "PBE0-D3(BJ)": 17.7, "r²SCAN-D4": 15.0, "LC-ωPBE-D3(BJ)": 23.3, "ωB97M-V in C-PCM": 22.7}, "energy_without_thermal_terms_by_ωB97M-V_kJ_per_mol": -48.0, "centre": "Si2", "centre's_charge": 0.77, "centre's_neighbours": [{"atoms": "Si2–Ge4", "group": "GeH₃, which leaves", "length_ang": 2.398, "bond_order": 0.94, "charge": 0.17}, {"atoms": "Si2–O1", "group": "OH", "length_ang": 1.658, "bond_order": 0.77, "charge": -0.92, "hydrogen_bonds_accepted": 1, "angle_from_the_leaving_atom": 112}, {"atoms": "Si2–Ge3", "group": "GeH₃", "length_ang": 2.399, "bond_order": 0.94, "charge": 0.19, "angle_from_the_leaving_atom": 110}, {"atoms": "Si2–H10", "group": "H", "length_ang": 1.488, "bond_order": 0.92, "charge": -0.15, "angle_from_the_leaving_atom": 109}]}, {"point": "saddle 1", "what": "Between the two ends of its descents, Si2–F5 forms.", "unstable_mode_per_cm": "122i", "that_mode_mostly_changes": ["Si2–F5"], "free_energy_at_25_C_kJ_per_mol": {"ωB97M-V": 36.9, "PBE0-D3(BJ)": 43.4, "r²SCAN-D4": 36.4, "LC-ωPBE-D3(BJ)": 47.6, "ωB97M-V in C-PCM": 32.2}, "energy_without_thermal_terms_by_ωB97M-V_kJ_per_mol": -31.3, "centre": "Si2", "centre's_charge": 0.89, "centre's_neighbours": [{"atoms": "Si2–Ge4", "group": "GeH₃, which leaves", "length_ang": 2.439, "bond_order": 0.86, "charge": 0.1}, {"atoms": "Si2–O1", "group": "OH", "length_ang": 1.683, "bond_order": 0.72, "charge": -0.91, "hydrogen_bonds_accepted": 0, "angle_from_the_leaving_atom": 96}, {"atoms": "Si2–Ge3", "group": "GeH₃", "length_ang": 2.398, "bond_order": 0.92, "charge": 0.16, "angle_from_the_leaving_atom": 100}, {"atoms": "Si2–F5", "group": "F", "length_ang": 2.15, "bond_order": 0.2, "charge": -0.66, "hydrogen_bonds_accepted": 2, "angle_from_the_leaving_atom": 177}, {"atoms": "Si2–H10", "group": "H", "length_ang": 1.486, "bond_order": 0.88, "charge": -0.18, "angle_from_the_leaving_atom": 99}]}, {"point": "intermediate 1", "what": "an adduct", "molecules": "Ge₂SiH₈OF⁻ + 3 H₂O", "free_energy_at_25_C_kJ_per_mol": {"ωB97M-V": 24.4, "PBE0-D3(BJ)": 30.3, "r²SCAN-D4": 24.0, "LC-ωPBE-D3(BJ)": 37.8, "ωB97M-V in C-PCM": 15.7}, "energy_without_thermal_terms_by_ωB97M-V_kJ_per_mol": -45.0, "centre": "Si2", "centre's_charge": 0.99, "centre's_neighbours": [{"atoms": "Si2–Ge4", "group": "GeH₃, which leaves", "length_ang": 2.407, "bond_order": 0.9, "charge": 0.12}, {"atoms": "Si2–O1", "group": "OH", "length_ang": 1.709, "bond_order": 0.67, "charge": -0.88, "hydrogen_bonds_accepted": 1, "angle_from_the_leaving_atom": 122}, {"atoms": "Si2–Ge3", "group": "GeH₃", "length_ang": 2.52, "bond_order": 0.75, "charge": 0.0, "angle_from_the_leaving_atom": 92}, {"atoms": "Si2–F5", "group": "F", "length_ang": 1.81, "bond_order": 0.37, "charge": -0.65, "hydrogen_bonds_accepted": 1, "angle_from_the_leaving_atom": 91}, {"atoms": "Si2–H10", "group": "H", "length_ang": 1.492, "bond_order": 0.86, "charge": -0.2, "angle_from_the_leaving_atom": 118}], "imaginary_modes_counted_as_real_per_cm": ["16i"]}, {"point": "saddle 2", "what": "Between the two ends of its descents, Si2–Ge4 breaks.", "unstable_mode_per_cm": "61i", "that_mode_mostly_changes": ["Si2–Ge4"], "free_energy_at_25_C_kJ_per_mol": {"ωB97M-V": 34.8, "PBE0-D3(BJ)": 41.4, "r²SCAN-D4": 34.9, "LC-ωPBE-D3(BJ)": 61.2, "ωB97M-V in C-PCM": 23.4}, "energy_without_thermal_terms_by_ωB97M-V_kJ_per_mol": -36.9, "centre": "Si2", "centre's_charge": 1.2, "centre's_neighbours": [{"atoms": "Si2–Ge4", "group": "GeH₃, which leaves", "length_ang": 3.047, "bond_order": 0.31, "charge": -0.27}, {"atoms": "Si2–O1", "group": "OH", "length_ang": 1.661, "bond_order": 0.74, "charge": -0.9, "hydrogen_bonds_accepted": 1, "angle_from_the_leaving_atom": 85}, {"atoms": "Si2–Ge3", "group": "GeH₃", "length_ang": 2.377, "bond_order": 0.94, "charge": 0.16, "angle_from_the_leaving_atom": 82}, {"atoms": "Si2–F5", "group": "F", "length_ang": 1.681, "bond_order": 0.51, "charge": -0.64, "hydrogen_bonds_accepted": 0, "angle_from_the_leaving_atom": 174}, {"atoms": "Si2–H10", "group": "H", "length_ang": 1.476, "bond_order": 0.87, "charge": -0.19, "angle_from_the_leaving_atom": 77}]}, {"point": "intermediate 2", "what": "an intermediate with the bond broken and a new group on the centre", "molecules": "GeSiH₅OF + GeH₃⁻ + 3 H₂O", "free_energy_at_25_C_kJ_per_mol": {"ωB97M-V": 26.4, "PBE0-D3(BJ)": 36.5, "r²SCAN-D4": 27.9, "LC-ωPBE-D3(BJ)": 54.3, "ωB97M-V in C-PCM": 18.5}, "energy_without_thermal_terms_by_ωB97M-V_kJ_per_mol": -41.9, "centre": "Si2", "centre's_charge": 1.31, "centre's_neighbours": [{"atoms": "Si2–Ge4", "group": "GeH₃, which leaves", "length_ang": 4.191, "bond_order": 0, "charge": -0.42}, {"atoms": "Si2–O1", "group": "OH", "length_ang": 1.639, "bond_order": 0.8, "charge": -0.91, "hydrogen_bonds_accepted": 1, "angle_from_the_leaving_atom": 96}, {"atoms": "Si2–Ge3", "group": "GeH₃", "length_ang": 2.391, "bond_order": 0.93, "charge": 0.15, "angle_from_the_leaving_atom": 72}, {"atoms": "Si2–F5", "group": "F", "length_ang": 1.639, "bond_order": 0.59, "charge": -0.6, "hydrogen_bonds_accepted": 0, "angle_from_the_leaving_atom": 154}, {"atoms": "Si2–H10", "group": "H", "length_ang": 1.475, "bond_order": 0.89, "charge": -0.18, "angle_from_the_leaving_atom": 58}]}, {"point": "saddle 3", "what": "Between the two ends of its descents, H9 moves from O1 to Ge4.", "unstable_mode_per_cm": "1177i", "that_mode_mostly_changes": ["O1–H9", "Ge4–H9"], "free_energy_at_25_C_kJ_per_mol": {"ωB97M-V": 37.3, "PBE0-D3(BJ)": 40.8, "r²SCAN-D4": 25.1, "LC-ωPBE-D3(BJ)": 57.9, "ωB97M-V in C-PCM": 27.1}, "energy_without_thermal_terms_by_ωB97M-V_kJ_per_mol": -15.5, "centre": "Si2", "centre's_charge": 1.29, "centre's_neighbours": [{"atoms": "Si2–Ge4", "group": "GeH₃, which leaves", "length_ang": 4.127, "bond_order": 0, "charge": -0.14}, {"atoms": "Si2–O1", "group": "OH", "length_ang": 1.619, "bond_order": 0.86, "charge": -0.94, "hydrogen_bonds_accepted": 2, "angle_from_the_leaving_atom": 41}, {"atoms": "Si2–Ge3", "group": "GeH₃", "length_ang": 2.389, "bond_order": 0.94, "charge": 0.16, "angle_from_the_leaving_atom": 149}, {"atoms": "Si2–F5", "group": "F", "length_ang": 1.644, "bond_order": 0.58, "charge": -0.6, "hydrogen_bonds_accepted": 0, "angle_from_the_leaving_atom": 98}, {"atoms": "Si2–H10", "group": "H", "length_ang": 1.486, "bond_order": 0.87, "charge": -0.2, "angle_from_the_leaving_atom": 77}], "other_changing_bonds": [{"atoms": "O1–H9", "length_ang": 1.225, "bond_order": 0.4}, {"atoms": "Ge4–H9", "length_ang": 1.867, "bond_order": 0.52}]}, {"point": "the products' complex", "molecules": "GeSiH₄OF⁻ + GeH₄ + 3 H₂O", "free_energy_at_25_C_kJ_per_mol": {"ωB97M-V": -49.8, "PBE0-D3(BJ)": -33.0, "r²SCAN-D4": -48.6, "LC-ωPBE-D3(BJ)": -36.3, "ωB97M-V in C-PCM": -52.0}, "energy_without_thermal_terms_by_ωB97M-V_kJ_per_mol": -109.5, "centre": "Si2", "centre's_charge": 1.31, "centre's_neighbours": [{"atoms": "Si2–Ge4", "group": "GeH₄, which leaves", "length_ang": 4.251, "bond_order": 0, "charge": 0.38}, {"atoms": "Si2–O1", "group": "O", "length_ang": 1.585, "bond_order": 1.01, "charge": -1.07, "hydrogen_bonds_accepted": 2}, {"atoms": "Si2–Ge3", "group": "GeH₃", "length_ang": 2.404, "bond_order": 0.89, "charge": 0.1}, {"atoms": "Si2–F5", "group": "F", "length_ang": 1.655, "bond_order": 0.56, "charge": -0.61, "hydrogen_bonds_accepted": 0}, {"atoms": "Si2–H10", "group": "H", "length_ang": 1.492, "bond_order": 0.84, "charge": -0.23}]}], "barrier": {"at_25_C_kJ_per_mol": {"ωB97M-V": 37.3, "PBE0-D3(BJ)": 43.4, "r²SCAN-D4": 36.4, "LC-ωPBE-D3(BJ)": 61.2, "ωB97M-V in C-PCM": 32.2}, "range_over_the_methods_kJ_per_mol": 29.0, "that_range_as_percent_of_ωB97M-V's_barrier": 78, "by_ωB97M-V_it_runs": "from the separate reactants to saddle 3", "its_parts_by_ωB97M-V_kJ_per_mol": {"energy_in_a_vacuum": -103.4, "the_continuum": 87.9, "zero_point_energy": -3.9, "thermal_enthalpy": -1.9, "minus_T_times_entropy": 58.6}, "the_same_rise_by_the_structures'_B3LYP-D4_kJ_per_mol": 47.7}, "rates": [{"celsius": 25, "barrier_by_ωB97M-V_kJ_per_mol": 37.3, "log10_of_the_rate_per_second_with_1_mol_per_L_of_etchant": {"ωB97M-V": 6.3, "PBE0-D3(BJ)": 5.2, "r²SCAN-D4": 6.4, "LC-ωPBE-D3(BJ)": 2.1, "ωB97M-V in C-PCM": 7.1}, "log10_of_the_dilute_rate_constant_from_the_separate_reactants_by_ωB97M-V_L_per_mol_s": 6.3}, {"celsius": 80, "barrier_by_ωB97M-V_kJ_per_mol": 48.0, "log10_of_the_rate_per_second_with_1_mol_per_L_of_etchant": {"ωB97M-V": 5.8, "PBE0-D3(BJ)": 4.9, "r²SCAN-D4": 5.9, "LC-ωPBE-D3(BJ)": 2.1, "ωB97M-V in C-PCM": 6.5}}], "net_reaction": {"about": "That bond's reaction with the neutral reagent, between separate molecules in the continuum with no explicit water, each at 1 mol/L but for water, which is pure. Against eight measured equilibria, ωB97M-V's net reactions are 28 kJ/mol (109%) too favourable for the four in which HF replaces a borate's OH, and 6 (47%) off on average for the rest. Against the NBS tables (Wagman et al., J. Phys. Chem. Ref. Data 11, Suppl. 2, 1982), ωB97M-V in SMD hydrates a lone HF 14 kJ/mol (43%) too weakly, and a water 4 kJ/mol (16%) too strongly, which by itself makes the side with HF too high.", "smiles": "F + O[SiH]([GeH3])[GeH3] >> O[SiH](F)[GeH3] + [GeH4]", "free_energy_at_25_C_kJ_per_mol": {"ωB97M-V": -129.8, "PBE0-D3(BJ)": -110.2, "r²SCAN-D4": -126.0, "LC-ωPBE-D3(BJ)": -119.5, "CCSD(T)": -124.3, "ωB97M-V in C-PCM": -130.0}, "energy_without_thermal_terms_by_ωB97M-V_kJ_per_mol": -122.3}, "starts_in_the_search": 9698, "series": ["Si(GeH₃)–GeH₃, with H or OH on the centre, in which what changes is the number of OH groups on the centre", "SiH(GeH₃)(OH)–GeH₃ with each etchant"], "structures_ang": {"the separate cluster": ["O -0.888 0.195 2.021", "Si 0.234 -0.151 0.826", "Ge 0.859 1.815 -0.393", "Ge -0.575 -1.838 -0.672", "H -1.759 0.521 1.744", "H 1.406 -0.667 1.578", "H 1.937 1.473 -1.443", "H 1.424 2.909 0.540", "H -0.359 2.405 -1.136", "H -1.830 -1.343 -1.421", "H -0.950 -3.135 0.079", "H 0.502 -2.183 -1.724"], "the reactants' complex": ["O 0.878 0.826 1.193", "Si 1.126 1.040 -0.432", "Ge 2.791 -0.444 -1.317", "Ge -0.905 0.805 -1.684", "F -0.386 -1.229 1.864", "O -2.730 -0.134 1.589", "O -0.033 -3.067 0.042", "O -1.404 2.304 2.104", "H 0.400 -0.026 1.483", "H 1.630 2.430 -0.589", "H 3.271 0.057 -2.698", "H 2.251 -1.878 -1.519", "H 4.025 -0.543 -0.392", "H -1.952 1.873 -1.298", "H -1.544 -0.582 -1.459", "H -0.621 0.949 -3.197", "H -1.856 -0.607 1.680", "H -2.938 -0.181 0.644", "H 0.664 -2.721 -0.535", "H -0.158 -2.361 0.732", "H -1.987 1.532 1.932", "H -0.523 1.958 1.857"], "saddle 1": ["O -1.735 1.216 1.385", "Si -0.559 1.433 0.201", "Ge 1.554 0.322 0.429", "Ge 0.054 3.691 0.891", "F -1.213 -0.539 -0.351", "O 0.161 -3.920 -1.286", "O -0.297 -1.465 -2.633", "O -0.707 -2.675 1.106", "H -2.165 0.350 1.304", "H -0.998 1.717 -1.189", "H 1.526 -0.641 1.641", "H 1.951 -0.521 -0.805", "H 2.718 1.313 0.687", "H -1.107 4.729 0.903", "H 1.130 4.317 -0.045", "H 0.677 3.786 2.313", "H 0.048 -3.125 -1.851", "H -0.106 -3.595 -0.397", "H 0.566 -1.042 -2.756", "H -0.648 -1.067 -1.793", "H -0.912 -1.848 0.598", "H 0.062 -2.436 1.647"], "intermediate 1": ["O 1.559 -0.680 -0.515", "Si 1.259 0.852 0.181", "Ge 1.530 -0.205 2.453", "Ge -0.968 1.601 0.702", "F 1.118 1.519 -1.495", "O -2.146 -1.597 -1.763", "O -0.316 -2.573 0.152", "O -0.999 0.688 -2.963", "H 1.567 -0.664 -1.486", "H 2.389 1.794 0.431", "H 1.581 0.820 3.636", "H 2.840 -1.037 2.671", "H 0.420 -1.206 2.924", "H -1.924 0.396 0.890", "H -0.974 2.347 2.062", "H -1.655 2.546 -0.320", "H -1.711 -0.800 -2.138", "H -1.531 -1.925 -1.071", "H -0.560 -2.361 1.066", "H 0.409 -1.935 -0.056", "H -0.230 1.028 -2.454", "H -1.658 1.396 -2.908"], "saddle 2": ["O -0.419 -1.223 -0.872", "Si -0.754 0.017 -1.926", "Ge 1.091 1.195 -2.852", "Ge -0.169 1.845 0.441", "F -1.231 -0.926 -3.232", "O -2.004 -1.221 1.445", "O 0.162 -2.234 2.830", "O 1.682 -1.128 0.817", "H 0.386 -1.155 -0.288", "H -2.049 0.686 -1.695", "H 2.347 1.032 -1.970", "H 1.480 0.729 -4.284", "H 0.767 2.703 -2.937", "H -1.216 1.534 1.615", "H -0.231 3.433 0.587", "H 1.135 1.649 1.355", "H -1.951 -0.269 1.646", "H -1.553 -1.289 0.573", "H -0.677 -1.889 2.434", "H 0.239 -1.787 3.686", "H 1.232 -1.525 1.604", "H 1.730 -0.177 1.022"], "intermediate 2": ["O -0.450 -1.592 -1.333", "Si -0.747 -0.093 -1.925", "Ge 0.848 1.517 -1.164", "Ge -2.119 1.526 1.689", "F -0.590 -0.147 -3.556", "O -0.951 -1.668 1.536", "O 1.732 -1.153 1.789", "O 2.069 -2.118 -0.738", "H 0.511 -1.838 -1.162", "H -2.175 0.196 -1.696", "H 0.463 2.934 -1.632", "H 0.970 1.511 0.369", "H 2.227 1.168 -1.766", "H -1.209 2.607 2.448", "H -3.505 2.180 2.169", "H -2.091 2.315 0.295", "H -1.370 -0.771 1.647", "H -0.917 -1.783 0.565", "H 0.753 -1.314 1.779", "H 1.819 -0.187 1.744", "H 2.066 -1.747 0.183", "H 2.667 -1.544 -1.241"], "saddle 3": ["O -0.272 -0.631 -0.269", "Si 0.992 -0.682 -1.280", "Ge 2.510 1.117 -0.874", "Ge -2.001 -3.168 0.098", "F 0.461 -0.503 -2.825", "O 0.349 0.179 2.373", "O 0.039 2.907 1.598", "O -1.722 1.679 -0.116", "H -0.959 -1.636 -0.129", "H 1.637 -2.020 -1.286", "H 3.659 1.127 -1.906", "H 1.779 2.473 -0.962", "H 3.130 0.997 0.532", "H -2.945 -3.603 -1.090", "H -3.042 -3.209 1.283", "H -1.263 -4.538 0.354", "H 0.307 1.149 2.235", "H 0.133 -0.178 1.485", "H 0.835 3.118 1.086", "H -0.600 2.561 0.927", "H -1.235 0.822 -0.220", "H -1.793 2.039 -1.012"], "the products' complex": ["O 1.100 0.284 -1.225", "Si -0.148 0.656 -2.128", "Ge -1.792 2.016 -1.020", "Ge -1.472 -1.348 1.379", "F 0.315 1.565 -3.431", "O 1.678 1.509 1.026", "O 1.771 -2.142 -0.462", "O 2.557 -0.991 1.988", "H -0.812 0.009 1.661", "H -0.797 -0.521 -2.776", "H -2.853 1.157 -0.295", "H -1.158 2.938 0.047", "H -2.563 2.930 -2.004", "H -2.935 -1.317 1.861", "H -0.714 -2.460 2.125", "H -1.445 -1.636 -0.131", "H 0.828 1.726 1.438", "H 1.430 1.082 0.148", "H 1.480 -1.238 -0.798", "H 0.948 -2.641 -0.349", "H 2.274 -0.077 1.761", "H 2.307 -1.501 1.185"]}, "run_times": ["search by a learned potential (OrbMol-v2) plus a model of solvation, 3 runs (10 to 22 atoms): 19 to 1,306 s each on 16 vCPUs (AMD EPYC, Intel Xeon).", "convergence of saddles, with the descents to their ends, by B3LYP-D4 in C-PCM water, in PySCF, 3 runs (22 atoms): 440 to 805 s each on 8 vCPUs (Intel Xeon).", "relaxation of the lowest candidates by B3LYP-D4 in C-PCM water, in PySCF, 4 runs (22 atoms): 355 to 554 s each on 8 vCPUs (AMD EPYC).", "vibrations by B3LYP-D4 in C-PCM water, in PySCF, 7 runs (22 atoms): 394 to 559 s each on 16 vCPUs (AMD EPYC, Intel Xeon).", "relaxation of the lowest candidates by B3LYP-D4 in C-PCM water, in PySCF, 5 runs (2 to 12 atoms): 12 to 149 s each on 4 vCPUs (AMD EPYC, Intel Xeon).", "vibrations by B3LYP-D4 in C-PCM water, in PySCF, 5 runs (2 to 12 atoms): 7 to 295 s each on 4 vCPUs (AMD EPYC, Intel Xeon).", "search by a learned potential (OrbMol-v2) plus a model of solvation, 3 runs (2 to 9 atoms): 11 to 191 s each on 4 vCPUs (AMD EPYC).", "def2-TZVPD single points in PySCF, in four functionals in SMD water, and in ωB97M-V also in C-PCM and a vacuum, 12 runs (2 to 22 atoms): 11 to 678 s each on 4 vCPUs (AMD EPYC, Intel Xeon)."]}